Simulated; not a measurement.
{"formula": "Sr2Ir3ZnSb4", "space_group": "P-4m2", "property": "relaxed structure and formation energy", "method": {"name": "r²SCAN", "program": "our DFT code", "known_error": "On compounds other than oxides and halides in our tests, it missed measured formation enthalpies by 0.06 eV per atom and volumes by 1.6% on average. Its competing phases and elements may have used any of our builds. Put on one zero, their energies agreed within 0.13 meV per atom in nine of ten, but about one magnetic run in fifty ended in another state."}, "notes": ["A learned potential took the relaxation's first steps, and DFT finished it. No distortion of lower symmetry was looked for, except any that an order of spins or orbitals brings, so the crystal may be unstable against one.", "The values with spin–orbit coupling rest on a further run, with no atom moved. All the others leave it out. In our tests on six compounds, our DFT code and VASP differed by 0.01 eV per atom on average in the coupling's effect on the formation energy.", "The hull is built from a list of measured and predicted phases of these elements, in the same method. Most of those were relaxed by a learned potential and then loosely by DFT, which in a few left the potential's cell as it was.", "In our tests the cohesive energies of 22 transition metals missed by 0.4 eV per atom on average, and a compound carries its elements' errors in proportion.", "The states at the Fermi level are averaged over about 0.1 eV.", "A label such as Ir1 counts that element's sites, in the structure's order.", "Our list of phases has no other structure of this formula, so none was compared."], "structure": {"cell": {"a": 4.626, "c": 10.593}, "sites": [["Sr", "2g", 0, 0.5, 0.2492], ["Ir", "1a", 0, 0, 0], ["Ir", "2g", 0, 0.5, 0.6177], ["Zn", "1b", 0.5, 0.5, 0], ["Sb", "1c", 0.5, 0.5, 0.5], ["Sb", "1d", 0, 0, 0.5], ["Sb", "2g", 0, 0.5, 0.866]], "relaxed_in": "r²SCAN", "before_relaxation": {"source": "a calculated one from the Alexandria database", "space_group": "P-4m2", "cell": {"a": 4.658, "c": 10.694}, "sites": [["Sr", "2g", 0, 0.5, 0.2465], ["Ir", "1a", 0, 0, 0], ["Ir", "2g", 0, 0.5, 0.6184], ["Zn", "1b", 0.5, 0.5, 0], ["Sb", "1c", 0.5, 0.5, 0.5], ["Sb", "1d", 0, 0, 0.5], ["Sb", "2g", 0, 0.5, 0.8656]]}}, "values": {"formation_energy_eV_per_atom": -0.556, "energy_above_hull_meV_per_atom": 99, "cohesive_energy_eV_per_atom": 4.22, "band_gap_eV": 0.0, "states_at_fermi_level_per_eV_per_atom": 0.43, "unenhanced_sommerfeld_coefficient_mJ_per_K2_per_mol_of_atoms": 1.02, "density_g_per_cm3": 9.55, "volume_Å3_per_atom": 22.67, "magnetic_order": "none", "formation_energy_with_spin_orbit_eV_per_atom": -0.539, "band_gap_with_spin_orbit_eV": 0.0, "states_at_fermi_level_with_spin_orbit_per_eV_per_atom": 0.46, "dimensions_of_bonding": 3, "is_polar": false, "nearest_neighbours_Å": {"Ir–Sb": 2.63, "Zn–Sb": 2.71, "Sr–Sb": 3.49}, "neighbours": {"Sr": "8 Sb (4 at 3.49 and 4 at 3.52 Å), 6 Ir (2 at 3.51 and 4 at 3.56 Å) and 2 Zn at 3.51 Å [1 more Sb at 4.06 Å]", "Ir1": "4 Sb at 2.71 Å, 4 Zn at 3.27 Å and 4 Sr at 3.51 Å", "Ir2": "5 Sb at 2.63 Å and 4 Sr at 3.56 Å", "Zn": "4 Sb at 2.71 Å, 4 Ir at 3.27 Å and 4 Sr at 3.51 Å", "Sb1 and Sb2": "4 Ir at 2.63 Å, 4 Sb at 3.27 Å and 4 Sr at 3.52 Å", "Sb3": "3 Ir (1 at 2.63 and 2 at 2.71 Å), 2 Zn at 2.71 Å and 4 Sr at 3.49 Å [1 more Sr at 4.06 Å]"}, "lowest_mixture_of_other_formulas": [{"formula": "IrSb2", "space_group": "P2_1/c", "share_of_atoms": 0.36, "formation_energy_eV_per_atom": -0.434, "structure_is_from": "the Materials Project"}, {"formula": "Sr5Sb4", "space_group": "Cmce", "share_of_atoms": 0.36, "formation_energy_eV_per_atom": -1.251, "structure_is_by_analogy": true}, {"formula": "Ir3Zn", "space_group": "Imm2", "share_of_atoms": 0.16, "formation_energy_eV_per_atom": -0.122, "structure_is_from": "OQMD"}, {"formula": "IrZn", "space_group": "C2/m", "share_of_atoms": 0.12, "formation_energy_eV_per_atom": -0.24, "structure_is_from": "OQMD"}], "energy_above_that_mixture_meV_per_atom": 99}, "notes_on_the_results": {"notes": ["The formation energy is relative to fcc Sr (ferromagnetic in r²SCAN, unlike the real metal; the moments lower that metal by about 8 meV per Sr atom), fcc Ir, hcp Zn and rhombohedral Sb.", "No lower state came from starting with parallel or opposed spins."]}, "run_times": {"relaxation_and_ground_state": ["The learned potential PET-MAD, first guess at the structure, which DFT may not use (10 atoms): 11 s on 4 vCPUs (AMD EPYC).", "Our DFT code, r²SCAN single point, 8 runs: from 9 s (10 atoms, 75 k-points, spin-polarised) to 1.8 min (20 atoms, 72 k-points, spin-polarised, light settings) on 4 vCPUs, summing to 6.0 min.", "Our DFT code, r²SCAN single point (20 atoms, 72 k-points, spin-polarised, light settings): 36 s on 16 vCPUs (Intel Xeon).", "Our DFT code, r²SCAN relaxation (10 atoms, 192 k-points, 5 steps): 13 s on 16 vCPUs (Intel Xeon).", "Our DFT code, r²SCAN single point with band energies (10 atoms, 196 k-points, bands at 121 k-points): 12 s on 16 vCPUs (AMD EPYC).", "Our DFT code, r²SCAN single point with density of states (10 atoms, 147 k-points, 1,176-point k-mesh for the density of states): 30 s on 16 vCPUs (Intel Xeon).", "Our DFT code, r²SCAN+SOC single point with density of states (10 atoms, 147 k-points, 1,176-point k-mesh for the density of states): 63 s on 16 vCPUs (Intel Xeon).", "Together these used 66 vCPU-minutes."]}}